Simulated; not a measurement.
{"formula": "BaCu2GeSe4", "space_group": "P3_121", "property": "point defect", "of": {"defect": "N on Se's site", "site": ["Se", "6c", 0.1054, 0.7706, 0.4965]}, "method": {"name": "HSE06 supercell at one k-point, with the atoms held where r²SCAN+rVV10 left them after a search in PBEsol, and corrected for its size", "program": "VASP 6.6.1, with our DFT code for the band gap and the permittivities, and pydefect 0.10.1 for the correction"}, "notes": ["Only the nearest neighbours are listed, so longer bonds may be left out.", "The remaining notes are on the crystal's structure and ground state.", "r²SCAN+rVV10 puts Cu's and Ag's filled d levels too high, so such a compound's gap is typically 0.6 to 1.1 eV too narrow, and can close."], "caution": "Some of these results are doubtful; see the notes after them.", "structure": {"cell": {"a": 6.493, "c": 16.159}, "sites": [["Ba", "3a", 0.4508, 0, "1/3"], ["Cu", "6c", 0.0752, 0.4289, 0.4217], ["Ge", "3b", 0.2866, 0, "5/6"], ["Se", "6c", 0.0372, 0.5317, 0.0517], ["Se", "6c", 0.1054, 0.7706, 0.4965]], "relaxed_in": "r²SCAN+rVV10", "starting_structure": "a calculated one from the Materials Project"}, "values": {"host_band_gap_eV": 1.67, "stable_charges": [0, -1], "transition_levels": [{"charges": "0/-1", "above_valence_band_eV": 0.32, "below_conduction_band_eV": 1.35}]}, "ground_state": {"method": "r²SCAN+rVV10", "program": "our DFT code", "energy_above_hull_meV_per_atom": 10, "magnetic_order": "none"}, "notes_on_the_results": {"notes": ["Charges from +1 to −1 were calculated, in a supercell of 72 atoms whose images lie 11.2 Å apart. There, at one mean-value k-point, away from Γ, VASP relaxed nine defect structures with PBEsol, and then, with r²SCAN+rVV10, the best at each charge that the defect held. A relaxation stops, often at its first step in the second functional, once it is predicted to gain under 4 meV more in the first or 8 meV in the second, and that gain is counted. One that runs out of steps may have up to 50 meV left. The size correction (after Kumagai and Oba) uses a static permittivity of 11.7 to 11.9 by axis. Of two sites it is on the one that is lowest at a charge of −1, by 0.12 eV in PBEsol. Its other charges were started only there, and on another site its levels may differ.", "VASP then ran HSE06 on three of the defect's structures and on the perfect cell, with the atoms held. Those are the states that were stable in r²SCAN or might become so, and the hybrid hasn't tested any other charge. The valence-band top is the perfect cell's highest level, moved by r²SCAN's step from its k-point to the true top, and the gap of 1.7 eV is HSE06's by our DFT code.", "As the Fermi level rises through the gap, the defect's charge goes from 0 to −1. (0/−1) lies 0.32 eV above the valence-band top and 1.35 eV below the conduction-band bottom. No positive state was found to be stable in the gap.", "Counting from the valence-band top, the study from r²SCAN+rVV10's energies, in the same gap, has (0/−1) at 0.52 eV.", "At a charge of −1, it has 1 Ge at 1.82 Å, 2 Cu at 1.96 Å and 2 Ba at 3.05 to 3.11 Å, where Se had 1 Ge at 2.38 Å, 2 Cu at 2.44 Å and 2 Ba at 3.30 Å. At a charge of 0, with one unpaired electron and 73% of the atoms' spin on one N and two Cu, it has 1 Ge at 1.86 Å, 2 Cu at 1.92 Å and 2 Ba at 3.16 to 3.32 Å, where Se had 1 Ge at 2.38 Å, 2 Cu at 2.44 Å and 2 Ba at 3.30 Å."], "on_the_method": {"known_error": "Only two deep acceptors' levels were checked, which were 0.06 and 0.13 eV deeper than measured."}}, "run_times": {"this_property": ["Our DFT code, r²SCAN single point, 2 runs (24 atoms): 37 s (36 k-points) and 69 s (72 k-points) on 4 vCPUs (AMD EPYC).", "Our DFT code, r²SCAN single point with band energies, 2 runs (24 atoms, 50 k-points): 24 s (bands at 7 k-points) and 50 s (bands at 51 k-points) on 16 vCPUs (AMD EPYC).", "Our DFT code, r²SCAN single point with band energies (24 atoms, 50 k-points, bands at 3 k-points): 61 s on 4 vCPUs (AMD EPYC).", "Our DFT code, HSE06 single point with band energies (24 atoms, 36 k-points, bands at 3 k-points): 4.2 min on 32 vCPUs (AMD EPYC).", "Our DFT code, r²SCAN single point with band energies (24 atoms, 50 k-points, bands at 4 k-points): 36 s on 4 vCPUs (AMD EPYC).", "Our DFT code, r²SCAN DFPT Γ-point phonons, permittivity and Born charges with their ground state (24 atoms, 50 k-points, 147-point k-mesh for the density and further k-points of its own for the field's response): 8.6 min on 16 vCPUs (AMD EPYC).", "pydefect, finite-size charge corrections, 14 runs: 2 to 4 s each on 4 vCPUs, summing to 38 s.", "Its runs, timed or not, include those on the perfect crystal, and the semilocal search for the defect's structures."]}}